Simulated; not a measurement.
{"formula": "Hf2CuAs3", "space_group": "P-4m2", "property": "plasma frequency and Fermi velocity", "method": {"name": "r²SCAN", "program": "The DFT code and BoltzTraP2 26.3.1", "known_error": "In our tests on 28 metals, its plasma frequencies missed the measured ones by 13% in the median and were mostly too high, most of all in the magnets Fe and FeSn, at 1.7 and 2.6 times the measured."}, "notes": ["BoltzTraP2 interpolated the bands from 455 irreducible k-points. The sums over the Fermi surface are at 300 K, without spin–orbit coupling. The plasma frequency is Drude's, unscreened. All electrons are taken to have one mean free path λ, which isn't calculated. Correlations that make electrons heavier are left out."], "values": {"plasma_frequency_eV": 4.36, "rms_fermi_velocity_1e5_m_per_s": 6.35, "resistivity_times_mean_free_path_1e-16_ohm_m2": 18.8, "lowest_plasma_frequency_eV": 2.42, "highest_plasma_frequency_eV": 5.06, "resistivity_times_mean_free_path_along_best_axis_1e-16_ohm_m2": 15.0, "resistivity_times_mean_free_path_along_worst_axis_1e-16_ohm_m2": 38.8}, "structure": {"cell": {"a": 3.676, "c": 8.005}, "sites": [["Hf", "2g", 0, 0.5, 0.2735], ["Cu", "1a", 0, 0, 0], ["As", "1b", 0.5, 0.5, 0], ["As", "2g", 0, 0.5, 0.6299]], "relaxed_in": "r²SCAN", "starting_structure": "a calculated one from the Alexandria database"}, "ground_state": {"method": "r²SCAN", "program": "dft", "energy_above_hull_meV_per_atom": 77, "magnetic_order": "none"}, "notes_on_the_results": {"notes": ["The plasma frequency is 5.06 eV in the ab plane and 2.42 along c, with a root mean square of 4.36. On their own k-mesh, these sums have 0.32 states per eV and atom at the Fermi level.", "The resistivity times λ is 15.0 × 10⁻¹⁶ Ω m² in the ab plane and 38.8 along c, with a harmonic mean of 18.8."]}, "run_times": {"this_property": ["r²SCAN single point with band energies, 4 runs (6 atoms, 432 k-points): from 22 s (bands at 75 k-points) to 45 s (bands at 320 k-points) on 4 vCPUs, summing to 2.3 min.", "r²SCAN single point with band energies (6 atoms, 432 k-points, bands at 455 k-points): 15 s on 16 vCPUs (AMD EPYC).", "BoltzTraP2, band interpolation and Boltzmann transport, 3 runs (6 atoms, 4 bands): from 4 s (75 irreducible k-points) to 7 s (455 irreducible k-points) on 4 vCPUs (AMD EPYC), summing to 15 s.", "Together these used 14 vCPU-minutes."]}}